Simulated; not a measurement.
{"formula": "K2Pt(CN)4I2", "space_group": "P2_1/c", "property": "band gap", "method": {"name": "HSE06, without phonons or spin–orbit coupling, but for the values that name the coupling", "program": "dft", "known_error": "In our tests on nine compounds of Pd, Pt or Ir without moments, none an oxide, fluoride or chloride, HSE06 missed the measured gap by 0.3 eV on average, either way."}, "notes": ["The change that spin–orbit coupling makes to the gap is from HSE06 made self-consistent with it.", "Coordinates of k are in the reciprocal axes of the conventional cell."], "values": {"band_gap_eV": 2.3, "gap_type": "direct", "valence_top_at": "Γ", "conduction_bottom_at": "Γ", "least_direct_gap_eV": 2.3, "band_gap_with_spin_orbit_eV": 2.22, "least_direct_gap_with_spin_orbit_eV": 2.22}, "structure": {"cell": {"a": 7.28, "b": 9.238, "c": 8.955, "beta": 107.71}, "sites": [["K", "4e", 0.47, 0.2118, 0.617], ["Pt", "2a", 0, 0, 0], ["C", "4e", 0.1996, 0.0419, 0.2049], ["C", "4e", 0.2012, 0.0403, 0.8943], ["N", "4e", 0.3218, 0.0668, 0.3197], ["N", "4e", 0.3225, 0.0674, 0.8398], ["I", "4e", 0.1042, 0.7176, 0.0304]], "relaxed_in": "r²SCAN", "starting_structure": "a measured one from the Crystallography Open Database"}, "ground_state": {"method": "r²SCAN", "program": "dft", "energy_above_hull_meV_per_atom": 295, "band_gap_eV": 1.56, "band_gap_with_spin_orbit_eV": 1.5, "magnetic_order": "none"}, "notes_on_the_results": {"notes": ["The valence bands are as high at the zone-boundary point k = (0.5, 0, 0), to within 0.01 eV."]}, "run_times": {"this_property": ["HSE06 single point with band energies (26 atoms, 20 k-points, bands at 7 k-points): 60 s on 32 vCPUs (Intel Xeon).", "HSE06 single point with band energies (26 atoms, 6 k-points, bands at 1 k-point): 18 s on 16 vCPUs (Intel Xeon).", "HSE06+SOC single point with band energies (26 atoms, 6 k-points, bands at 1 k-point): 2.4 min on 32 vCPUs (Intel Xeon).", "Together these used 1.9 vCPU-hours."]}}